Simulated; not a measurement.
{"formula": "Li6MgPb2", "space_group": "P-3m1", "property": "electric field gradients and quadrupole couplings", "method": {"name": "r²SCAN", "program": "dft", "known_error": "In our tests on 74 crystals, 83 quadrupole couplings of various elements lay typically 10% from the measured ones, and within 25% four times in five, though small ones can be far off."}, "notes": ["The gradients are for atoms at rest. Vzz is the tensor's principal value of largest size. A coupling is the size of eQVzz/h, for the isotope's tabulated quadrupole moment Q (Stone, IAEA, INDC(NDS)-0833, 2021). A site's number counts its element's sites in the structure's order.", "Spin–orbit coupling is left out, which can move the gradients at and beside Pb. In our tests it moved some heavy elements' by next to nothing, and Bi's in Bi₂Se₃ by over half.", "We haven't compared a gradient at Pb with measurement, so the known error doesn't cover it."], "caution": "Some of these results are doubtful; see the notes after them.", "structure": {"cell": {"a": 4.766, "c": 8.576}, "sites": [["Li", "2c", 0, 0, 0.3258], ["Li", "2d", "1/3", "2/3", 0.1096], ["Li", "2d", "1/3", "2/3", 0.4295], ["Mg", "1a", 0, 0, 0], ["Pb", "2d", "1/3", "2/3", 0.7665]], "relaxed_in": "r²SCAN", "starting_structure": "a calculated one from the Alexandria database"}, "values": {"sites": {"Li1": {"Vzz_1e21_V_per_m2": 0.12, "asymmetry": 0.0, "isotope": "7Li", "quadrupole_coupling_size_MHz": 0.119, "highest_NQR_line_MHz": 0.06}, "Li2": {"Vzz_1e21_V_per_m2": 0.03}, "Li3": {"Vzz_1e21_V_per_m2": -0.03}, "Mg": {"Vzz_1e21_V_per_m2": -0.11, "asymmetry": 0.0, "Vzz_axis": "along c (towards a neighbouring Li)", "isotope": "25Mg", "quadrupole_coupling_size_MHz": 0.532, "highest_NQR_line_MHz": 0.16}, "Pb": {"Vzz_1e21_V_per_m2": 9.65, "asymmetry": 0.0}}}, "ground_state": {"method": "r²SCAN", "program": "dft", "energy_above_hull_meV_per_atom": 24, "magnetic_order": "none"}, "notes_on_the_results": {"notes": ["At Li1, Li2, Li3 and Pb, a coarser mesh of k-points may change the gradient by up to a quarter, or by 0.04 × 10²¹ V/m² where it is small.", "At Li2 the asymmetry comes out as 0.00, and 7Li's coupling and highest NQR line as 0.025 and 0.012 MHz. Only Vzz is given as a value, and it shows only that the gradient is near zero, since in a metal so small a one may be mostly the k-mesh's noise.", "At Li3 the asymmetry comes out as 0.00, and 7Li's coupling and highest NQR line as 0.028 and 0.014 MHz. Only Vzz is given as a value, and it shows only that the gradient is near zero, since in a metal so small a one may be mostly the k-mesh's noise.", "The remaining notes are on the crystal's structure and ground state.", "The crystal lies 24 meV per atom above another structure of this formula, one from our own calculations in space group P3m1."]}, "run_times": {"this_property": ["r²SCAN single point with electric field gradients, 2 runs (9 atoms): 8 s (1,536 k-points) and 12 s (2,890 k-points) on 16 vCPUs (Intel Xeon)."]}}